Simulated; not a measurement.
{"formula": "ZrS2", "space_group": "P6_3mc", "property": "point defect", "of": {"defect": "P on S's site", "site": ["S", "2b", "1/3", "2/3", 0.3785]}, "method": {"name": "DD-RSH-CAM supercell at one k-point, with the atoms held where r²SCAN+rVV10 left them after a search in PBEsol, and corrected for its size", "program": "VASP 6.6.1, with our DFT code for the band gap and the permittivities, and pydefect 0.10.1 for the correction", "known_error": "Four deep acceptors' levels were 0.4 to 1.2 eV deeper than measured."}, "notes": ["Charges from +1 to −1 were calculated, in a supercell of 54 atoms whose images lie 11.0 Å apart. There, at one mean-value k-point, away from Γ, VASP relaxed eleven defect structures with PBEsol, and then, with r²SCAN+rVV10, the best at each charge that the defect held. A relaxation stops, often at its first step in the second functional, once it is predicted to gain under 4 meV more in the first or 8 meV in the second, and that gain is counted. One that runs out of steps may have up to 50 meV left. The size correction (after Kumagai and Oba) uses a static permittivity of 5 to 43 by axis. Of two sites it is on the one that is lowest at a charge of −1, by 0.01 eV in PBEsol. Its other charges were started only there, and on another site its levels may differ.", "VASP then ran DD-RSH-CAM on four of the defect's structures and on the perfect cell, with the atoms held. Those are the states that were stable in r²SCAN or might become so, and the hybrid hasn't tested any other charge. The valence-band top is the perfect cell's highest level, moved by r²SCAN's step from its k-point to the true top, and the gap of 2.0 eV is DD-RSH-CAM's by our DFT code. DD-RSH-CAM's share of exact exchange falls from 100% at short range to 13% at long range, which is the inverse of the crystal's electronic permittivity, and is half way between at 0.4 Å. Where a band edge is made of d levels whose shell isn't full, DD-RSH-CAM's gap can be far too wide: by 1 to 3 eV in the monoxides from MnO to NiO (Liu et al., 2020, J. Phys.: Condens. Matter 32, 015502). In our tests it is 0.7 eV too wide in TiO₂, whose shell is empty, and in LiCoO₂, whose cobalt has no moment, it is 6.5 eV where HSE06 gives 4.2.", "Only the nearest neighbours are listed, so longer bonds may be left out.", "The remaining notes are on the crystal's structure and ground state.", "The gap in r²SCAN+rVV10 is typically 20 to 30% too narrow, by our tests."], "caution": "Some of these results are doubtful; see the notes after them.", "structure": {"cell": {"a": 3.677, "c": 11.854}, "sites": [["Zr", "2b", "1/3", "2/3", 0], ["S", "2a", 0, 0, 0.1216], ["S", "2b", "1/3", "2/3", 0.3785]], "relaxed_in": "r²SCAN+rVV10", "starting_structure": "a calculated one from the Open Quantum Materials Database"}, "values": {"host_band_gap_eV": 1.98, "stable_charges": [1, -1], "further_charges_may_be_stable": true, "transition_levels": [{"charges": "+1/-1", "above_valence_band_eV": 0.75, "below_conduction_band_eV": 1.22}]}, "ground_state": {"method": "r²SCAN+rVV10", "program": "our DFT code", "energy_above_hull_meV_per_atom": 0, "magnetic_order": "none"}, "notes_on_the_results": {"notes": ["As the Fermi level rises through the gap, the defect's charge goes from +1 to −1. (+1/−1) lies 0.75 eV above the valence-band top and 1.22 eV below the conduction-band bottom. It takes more than one electron at once, but there the charge 0 lies 0.02 eV higher, so near that a negative U isn't shown.", "Counting from the valence-band top, the study from r²SCAN+rVV10's energies, in HSE06's gap of 1.8 eV, has (+1/0) at 0.37 eV; (0/−1) at 0.62 eV. That puts (+1/0) 1.41 eV and (0/−1) 1.17 eV below HSE06's conduction-band bottom.", "At a charge of −1, it has 3 Zr at 2.54 Å, where S had 3 Zr at 2.57 Å. At a charge of +1, it has 1 S at 2.33 Å and 3 Zr at 2.51 to 2.82 Å, where S had 3 Zr at 2.57 Å, and lies 0.6 Å off the site.", "In r²SCAN another spin lay about as low at a charge of +1. The hybrid wasn't run with that spin, so such a charge may be more stable than it seems here."]}, "run_times": {"this_property": ["Our DFT code, r²SCAN DFPT permittivity and Born charges with their ground state (6 atoms, 192 k-points, 576-point k-mesh for the density and further k-points of its own for the field's response): 50 s on 4 vCPUs (AMD EPYC).", "Our DFT code, RPA@r²SCAN dielectric matrix at one q-point with its ground state (6 atoms, 9 k-points, 1,246 empty bands, 150 eV screening cutoff): 33 s on 16 vCPUs (Intel Xeon).", "Our DFT code, DD-RSH-CAM single point (6 atoms, 192 k-points): 27 s on 16 vCPUs (Intel Xeon).", "Our DFT code, DD-RSH-CAM's screened stand-in single point with band energies (6 atoms, 192 k-points, bands at 1 k-point): 34 s on 16 vCPUs (Intel Xeon).", "Our DFT code, r²SCAN single point, 2 runs (6 atoms): 6 s (72 k-points) and 8 s (400 k-points) on 4 vCPUs (AMD EPYC).", "Our DFT code, r²SCAN single point with band energies, 4 runs (6 atoms): from 6 s (72 k-points, bands at 24 k-points) to 9 s (72 k-points, bands at 64 k-points) on 4 vCPUs (AMD EPYC), summing to 30 s.", "Our DFT code, HSE06 single point with band energies (6 atoms, 192 k-points, bands at 1 k-point): 22 s on 16 vCPUs (AMD EPYC).", "Our DFT code, r²SCAN DFPT Γ-point phonons, permittivity and Born charges with their ground state (6 atoms, 192 k-points, 576-point k-mesh for the density and further k-points of its own for the field's response): 22 s on 16 vCPUs (AMD EPYC).", "pydefect, finite-size charge corrections, 20 runs: 2 to 4 s each on 4 vCPUs (AMD EPYC), summing to 59 s.", "Its runs, timed or not, include those on the perfect crystal, and the semilocal search for the defect's structures."]}}